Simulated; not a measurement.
{"material": "amorphous Ga₀.₉Ba₀.₁O₁.₄₅ on 4H-SiC", "family": "amorphous insulators on GaN and silicon carbide", "design": {"channel": "4H-SiC", "host": "Ga", "guest": "Ba", "share": 0.1, "nitrogen": 0}, "what": "one periodic stack of amorphous Ga₀.₉Ba₀.₁O₁.₄₅ and 4H-SiC(0001), with two interfaces", "formula": "Ba5Ga42C120H24O80Si120", "method": "Quenched from the melt with the learned potential PET-MAD, and partly relaxed in r²SCAN with the channel's inner planes held. The barriers use this stack's line-up, HSE06 edges for the channel, and dielectric-dependent PBE0 edges for the vibrating glass. The channel is two mirrored halves, whose backs are capped with hydrogen and face each other across a gap.", "check_against_measurements": {"summary": "Barriers for holes were compared with 18 photoemission values from three groups, mostly of simple oxides on GaN. A change of insulator within one group's values was 0.63 eV off, against 1.03 eV for predicting no change, but among the metal oxides alone it was hardly better than predicting no change. Barriers for electrons failed the same check (1.6 eV off, no better than no change), and oxynitrides, the interface's own dipole and the other properties are unchecked.", "properties": {"barrier for holes": {"bar": "missed, with an error in a change of 0.63 eV, where 0.5 was allowed and predicting no change gives 1.03", "least_change_taken_as_resolved": "0.65 eV"}}, "failed": {"barrier for electrons": "an error in a change of 1.63 eV, against a bar of 0.50 and 1.60 for predicting no change"}}, "known_limit": "Against 12 measured cases on GaN and SiC, ten of this method's conduction edges were within about 0.8 eV, as often high as low. MgO's was about 3 eV too low, and that of an oxide of Al and Ti 1.5 eV too high. So a change in the barrier for electrons between insulators was no better than predicting none.", "caveats": ["By our own rule, a cell is partly crystallised if its cations' strongest Bragg peak is over half a perfect crystal's. Glassy ones have 0.15 to 0.4 of it, and some lie between.", "The hybrid's gaps of these glasses can miss those of real films by about 2 eV either way. Silica's is 9.9 eV against a measured 8.9 (Afanas'ev and Stesmans, 2000), and MgO's barriers on GaN are 2.3 eV for holes and 0.1 for electrons, against a measured 1.2 and 2.8 (Supardan and colleagues, 2019)."], "quench_ps": 13.8, "partly_crystallised": false, "strongest_bragg_peak_of_the_cations": 0.175, "barriers_ev": {"electrons": -0.785, "holes": 2.744}, "r2scan_gap_at_one_k_point_ev": 1.911, "largest_force_left_ev_angstrom": 0.08, "structure_from_learned_potential": {"lattice_angstrom": [[9.228, 5.328, 0.0], [-9.228, 5.328, 0.0], [0.0, 0.0, 46.657]], "sites_fractional": [["Si", 0.0036, 0.5027, 0.5866], ["Si", 0.1641, 0.8345, 0.5871], ["Si", 0.9971, 0.0034, 0.5873], ["Si", 0.1685, 0.3342, 0.5855], ["Si", 0.3339, 0.668, 0.5877], ["Si", 0.3332, 0.1677, 0.5879], ["Si", 0.5039, 0.5007, 0.5881], ["Si", 0.6671, 0.8368, 0.5878], ["Si", 0.4938, 0.9956, 0.5895], ["Si", 0.6668, 0.3346, 0.5885], ["Si", 0.8346, 0.6715, 0.5867], ["Si", 0.8337, 0.1702, 0.5879], ["C", 0.1674, 0.6693, 0.5736], ["C", 0.3315, 0.9997, 0.5743], ["C", 0.1661, 0.1666, 0.5737], ["C", 0.3361, 0.5017, 0.5742], ["C", 0.4992, 0.8339, 0.5744], ["C", 0.5013, 0.3331, 0.5741], ["C", 0.6677, 0.6693, 0.5738], ["C", 0.8327, 0.0042, 0.5736], ["C", 0.6639, 0.1656, 0.5758], ["C", 0.8345, 0.502, 0.5745], ["C", 0.0001, 0.8374, 0.5739], ["C", 0.0004, 0.3349, 0.5733], ["Si", 0.1669, 0.6672, 0.5334], ["Si", 0.3332, 0.9998, 0.5338], ["Si", 0.1665, 0.1663, 0.5334], ["Si", 0.3343, 0.5006, 0.5336], ["Si", 0.4998, 0.8335, 0.5339], ["Si", 0.5004, 0.3331, 0.5338], ["Si", 0.6666, 0.667, 0.5336], ["Si", 0.8331, 0.0009, 0.5335], ["Si", 0.6657, 0.166, 0.5343], ["Si", 0.8332, 0.5001, 0.5337], ["Si", 0.0, 0.8343, 0.5334], ["Si", 0.9997, 0.3333, 0.5331], ["C", 0.1667, 0.5, 0.52], ["C", 0.3333, 0.8333, 0.52], ["C", 0.1667, 1.0, 0.52], ["C", 0.3333, 0.3333, 0.52], ["C", 0.5, 0.6667, 0.52], ["C", 0.5, 0.1667, 0.52], ["C", 0.6667, 0.5, 0.52], ["C", 0.8333, 0.8333, 0.52], ["C", 0.6667, 1.0, 0.52], ["C", 0.8333, 0.3333, 0.52], ["C", 0.0, 0.6667, 0.52], ["C", 0.0, 0.1667, 0.52], ["Si", 0.1667, 0.5, 0.4794], ["Si", 0.3333, 0.8333, 0.4794], ["Si", 0.1667, 1.0, 0.4794], ["Si", 0.3333, 0.3333, 0.4794], ["Si", 0.5, 0.6667, 0.4794], ["Si", 0.5, 0.1667, 0.4794], ["Si", 0.6667, 0.5, 0.4794], ["Si", 0.8333, 0.8333, 0.4794], ["Si", 0.6667, 1.0, 0.4794], ["Si", 0.8333, 0.3333, 0.4794], ["Si", 0.0, 0.6667, 0.4794], ["Si", 0.0, 0.1667, 0.4794], ["C", 0.1667, 0.6667, 0.4659], ["C", 0.3333, 0.0, 0.4659], ["C", 0.1667, 0.1667, 0.4659], ["C", 0.3333, 0.5, 0.4659], ["C", 0.5, 0.8333, 0.4659], ["C", 0.5, 0.3333, 0.4659], ["C", 0.6667, 0.6667, 0.4659], ["C", 0.8333, 0.0, 0.4659], ["C", 0.6667, 0.1667, 0.4659], ["C", 0.8333, 0.5, 0.4659], ["C", 0.0, 0.8333, 0.4659], ["C", 0.0, 0.3333, 0.4659], ["Si", 0.1667, 0.6667, 0.4255], ["Si", 0.3333, 0.0, 0.4255], ["Si", 0.1667, 0.1667, 0.4255], ["Si", 0.3333, 0.5, 0.4255], ["Si", 0.5, 0.8333, 0.4255], ["Si", 0.5, 0.3333, 0.4255], ["Si", 0.6667, 0.6667, 0.4255], ["Si", 0.8333, 0.0, 0.4255], ["Si", 0.6667, 0.1667, 0.4255], ["Si", 0.8333, 0.5, 0.4255], ["Si", 0.0, 0.8333, 0.4255], ["Si", 0.0, 0.3333, 0.4255], ["C", 1.0, 0.5, 0.4121], ["C", 0.1667, 0.8333, 0.4121], ["C", 0.0, 0.0, 0.4121], ["C", 0.1667, 0.3333, 0.4121], ["C", 0.3333, 0.6667, 0.4121], ["C", 0.3333, 0.1667, 0.4121], ["C", 0.5, 0.5, 0.4121], ["C", 0.6667, 0.8333, 0.4121], ["C", 0.5, 1.0, 0.4121], ["C", 0.6667, 0.3333, 0.4121], ["C", 0.8333, 0.6667, 0.4121], ["C", 0.8333, 0.1667, 0.4121], ["Si", 1.0, 0.5, 0.3715], ["Si", 0.1667, 0.8333, 0.3715], ["Si", 0.0, 0.0, 0.3715], ["Si", 0.1667, 0.3333, 0.3715], ["Si", 0.3333, 0.6667, 0.3715], ["Si", 0.3333, 0.1667, 0.3715], ["Si", 0.5, 0.5, 0.3715], ["Si", 0.6667, 0.8333, 0.3715], ["Si", 0.5, 1.0, 0.3715], ["Si", 0.6667, 0.3333, 0.3715], ["Si", 0.8333, 0.6667, 0.3715], ["Si", 0.8333, 0.1667, 0.3715], ["C", 0.1667, 0.6667, 0.358], ["C", 0.3333, 0.0, 0.358], ["C", 0.1667, 0.1667, 0.358], ["C", 0.3333, 0.5, 0.358], ["C", 0.5, 0.8333, 0.358], ["C", 0.5, 0.3333, 0.358], ["C", 0.6667, 0.6667, 0.358], ["C", 0.8333, 0.0, 0.358], ["C", 0.6667, 0.1667, 0.358], ["C", 0.8333, 0.5, 0.358], ["C", 0.0, 0.8333, 0.358], ["C", 0.0, 0.3333, 0.358], ["H", 0.1667, 0.6667, 0.335], ["H", 0.3333, 0.0, 0.335], ["H", 0.1667, 0.1667, 0.335], ["H", 0.3333, 0.5, 0.335], ["H", 0.5, 0.8333, 0.335], ["H", 0.5, 0.3333, 0.335], ["H", 0.6667, 0.6667, 0.335], ["H", 0.8333, 0.0, 0.335], ["H", 0.6667, 0.1667, 0.335], ["H", 0.8333, 0.5, 0.335], ["H", 0.0, 0.8333, 0.335], ["H", 0.0, 0.3333, 0.335], ["Si", 0.9994, 0.5046, 0.9986], ["Si", 0.1684, 0.8349, 0.0001], ["Si", 0.9998, 0.9977, 1.0], ["Si", 0.1608, 0.3286, 0.0022], ["Si", 0.3284, 0.6581, 0.9984], ["Si", 0.3355, 0.1656, 0.0007], ["Si", 0.4966, 0.4982, 0.0011], ["Si", 0.6635, 0.8278, 1.0], ["Si", 0.4981, 0.9987, 0.9985], ["Si", 0.6666, 0.3373, 0.9994], ["Si", 0.8331, 0.6693, 0.0006], ["Si", 0.8273, 0.1606, 0.9971], ["C", 0.1667, 0.667, 0.0129], ["C", 0.3339, 0.9991, 0.0135], ["C", 0.1659, 0.164, 0.0139], ["C", 0.3291, 0.496, 0.0141], ["C", 0.4958, 0.8297, 0.012], ["C", 0.4993, 0.3324, 0.0141], ["C", 0.665, 0.6649, 0.0144], ["C", 0.832, 0.9984, 0.0126], ["C", 0.665, 0.1664, 0.0118], ["C", 0.8337, 0.502, 0.0133], ["C", 0.0011, 0.8334, 0.0134], ["C", 0.9933, 0.3318, 0.012], ["Si", 0.1668, 0.6668, 0.0535], ["Si", 0.3338, 0.9997, 0.0539], ["Si", 0.1666, 0.1661, 0.0542], ["Si", 0.3328, 0.4998, 0.0542], ["Si", 0.4988, 0.8326, 0.0532], ["Si", 0.5001, 0.3331, 0.0541], ["Si", 0.6665, 0.6664, 0.0542], ["Si", 0.8331, 0.0001, 0.0534], ["Si", 0.6666, 0.1666, 0.0531], ["Si", 0.8335, 0.5003, 0.0537], ["Si", 0.0002, 0.8333, 0.054], ["Si", 0.9978, 0.3329, 0.0533], ["C", 0.1667, 0.5, 0.0673], ["C", 0.3333, 0.8333, 0.0673], ["C", 0.1667, 1.0, 0.0673], ["C", 0.3333, 0.3333, 0.0673], ["C", 0.5, 0.6667, 0.0673], ["C", 0.5, 0.1667, 0.0673], ["C", 0.6667, 0.5, 0.0673], ["C", 0.8333, 0.8333, 0.0673], ["C", 0.6667, 1.0, 0.0673], ["C", 0.8333, 0.3333, 0.0673], ["C", 0.0, 0.6667, 0.0673], ["C", 0.0, 0.1667, 0.0673], ["Si", 0.1667, 0.5, 0.1079], ["Si", 0.3333, 0.8333, 0.1079], ["Si", 0.1667, 1.0, 0.1079], ["Si", 0.3333, 0.3333, 0.1079], ["Si", 0.5, 0.6667, 0.1079], ["Si", 0.5, 0.1667, 0.1079], ["Si", 0.6667, 0.5, 0.1079], ["Si", 0.8333, 0.8333, 0.1079], ["Si", 0.6667, 1.0, 0.1079], ["Si", 0.8333, 0.3333, 0.1079], ["Si", 0.0, 0.6667, 0.1079], ["Si", 0.0, 0.1667, 0.1079], ["C", 0.1667, 0.6667, 0.1214], ["C", 0.3333, 0.0, 0.1214], ["C", 0.1667, 0.1667, 0.1214], ["C", 0.3333, 0.5, 0.1214], ["C", 0.5, 0.8333, 0.1214], ["C", 0.5, 0.3333, 0.1214], ["C", 0.6667, 0.6667, 0.1214], ["C", 0.8333, 0.0, 0.1214], ["C", 0.6667, 0.1667, 0.1214], ["C", 0.8333, 0.5, 0.1214], ["C", 0.0, 0.8333, 0.1214], ["C", 0.0, 0.3333, 0.1214], ["Si", 0.1667, 0.6667, 0.1619], ["Si", 0.3333, 0.0, 0.1619], ["Si", 0.1667, 0.1667, 0.1619], ["Si", 0.3333, 0.5, 0.1619], ["Si", 0.5, 0.8333, 0.1619], ["Si", 0.5, 0.3333, 0.1619], ["Si", 0.6667, 0.6667, 0.1619], ["Si", 0.8333, 0.0, 0.1619], ["Si", 0.6667, 0.1667, 0.1619], ["Si", 0.8333, 0.5, 0.1619], ["Si", 0.0, 0.8333, 0.1619], ["Si", 0.0, 0.3333, 0.1619], ["C", 1.0, 0.5, 0.1753], ["C", 0.1667, 0.8333, 0.1753], ["C", 0.0, 0.0, 0.1753], ["C", 0.1667, 0.3333, 0.1753], ["C", 0.3333, 0.6667, 0.1753], ["C", 0.3333, 0.1667, 0.1753], ["C", 0.5, 0.5, 0.1753], ["C", 0.6667, 0.8333, 0.1753], ["C", 0.5, 1.0, 0.1753], ["C", 0.6667, 0.3333, 0.1753], ["C", 0.8333, 0.6667, 0.1753], ["C", 0.8333, 0.1667, 0.1753], ["Si", 1.0, 0.5, 0.2159], ["Si", 0.1667, 0.8333, 0.2159], ["Si", 0.0, 0.0, 0.2159], ["Si", 0.1667, 0.3333, 0.2159], ["Si", 0.3333, 0.6667, 0.2159], ["Si", 0.3333, 0.1667, 0.2159], ["Si", 0.5, 0.5, 0.2159], ["Si", 0.6667, 0.8333, 0.2159], ["Si", 0.5, 1.0, 0.2159], ["Si", 0.6667, 0.3333, 0.2159], ["Si", 0.8333, 0.6667, 0.2159], ["Si", 0.8333, 0.1667, 0.2159], ["C", 0.1667, 0.6667, 0.2294], ["C", 0.3333, 0.0, 0.2294], ["C", 0.1667, 0.1667, 0.2294], ["C", 0.3333, 0.5, 0.2294], ["C", 0.5, 0.8333, 0.2294], ["C", 0.5, 0.3333, 0.2294], ["C", 0.6667, 0.6667, 0.2294], ["C", 0.8333, 0.0, 0.2294], ["C", 0.6667, 0.1667, 0.2294], ["C", 0.8333, 0.5, 0.2294], ["C", 0.0, 0.8333, 0.2294], ["C", 0.0, 0.3333, 0.2294], ["H", 0.1667, 0.6667, 0.2523], ["H", 0.3333, 0.0, 0.2523], ["H", 0.1667, 0.1667, 0.2523], ["H", 0.3333, 0.5, 0.2523], ["H", 0.5, 0.8333, 0.2523], ["H", 0.5, 0.3333, 0.2523], ["H", 0.6667, 0.6667, 0.2523], ["H", 0.8333, 0.0, 0.2523], ["H", 0.6667, 0.1667, 0.2523], ["H", 0.8333, 0.5, 0.2523], ["H", 0.0, 0.8333, 0.2523], ["H", 0.0, 0.3333, 0.2523], ["O", 0.0155, 0.5023, 0.6223], ["O", 0.1506, 0.1728, 0.6696], ["O", 0.824, 0.1852, 0.8739], ["O", 0.9566, 0.836, 0.6704], ["O", 0.6355, 0.5021, 0.9119], ["Ga", 0.0236, 0.0078, 0.6884], ["O", 0.5281, 0.6456, 0.7119], ["O", 0.6703, 0.6636, 0.6645], ["O", 0.8512, 0.523, 0.6622], ["O", 0.6108, 0.9412, 0.9079], ["O", 0.495, 0.003, 0.9632], ["Ba", 0.9156, 0.6588, 0.863], ["O", 0.3262, 0.16, 0.6221], ["O", 0.7678, 0.8842, 0.8502], ["Ga", 0.1239, 0.4316, 0.7], ["O", 0.6883, 0.3652, 0.8624], ["Ga", 0.3368, 0.2148, 0.6591], ["Ga", 0.2254, 0.0663, 0.7449], ["Ga", 0.3409, 0.9778, 0.8685], ["O", 0.1496, 0.0653, 0.9176], ["Ga", 0.8056, 0.8319, 0.6451], ["O", 0.0243, 0.3473, 0.6648], ["O", 0.384, 0.8336, 0.8629], ["O", 0.2173, 0.2706, 0.7835], ["O", 0.3724, 0.5673, 0.783], ["O", 0.1468, 0.3113, 0.9669], ["O", 0.7842, 0.3345, 0.8064], ["O", 0.1536, 0.8283, 0.623], ["Ga", 0.4552, 0.4648, 0.901], ["Ga", 0.1849, 0.4979, 0.641], ["O", 0.1138, 0.5297, 0.7797], ["O", 0.082, 0.4584, 0.9129], ["Ga", 0.2087, 0.4694, 0.9408], ["Ga", 0.4432, 0.0592, 0.7076], ["O", 0.8512, 0.9489, 0.9146], ["Ga", 0.6455, 0.259, 0.7706], ["Ga", 0.4815, 0.5589, 0.6769], ["O", 0.6703, 0.3617, 0.9647], ["O", 0.1066, 0.3285, 0.7338], ["Ba", 0.0265, 0.0587, 0.8209], ["O", 0.0192, 0.5211, 0.7079], ["O", 0.5164, 0.4939, 0.6223], ["O", 0.4862, 0.3838, 0.6736], ["Ga", 0.8084, 0.312, 0.8448], ["Ga", 0.4231, 0.3721, 0.787], ["O", 0.2758, 0.7741, 0.9207], ["O", 0.8192, 0.3895, 0.7534], ["O", 0.4584, 0.2119, 0.7826], ["O", 0.2899, 0.5248, 0.6759], ["Ga", 0.7269, 0.9664, 0.9412], ["Ga", 0.5233, 0.3593, 0.7247], ["Ga", 0.6935, 0.009, 0.7642], ["Ga", 0.0881, 0.672, 0.9378], ["Ga", 0.5104, 0.3049, 0.8459], ["O", 0.2896, 0.3675, 0.9227], ["Ga", 0.4019, 0.0329, 0.799], ["O", 0.3344, 0.1566, 0.9654], ["O", 0.9898, 0.741, 0.916], ["O", 0.6827, 0.3468, 0.6241], ["Ba", 0.7639, 0.7059, 0.741], ["O", 0.0342, 0.0148, 0.728], ["O", 0.3216, 0.6608, 0.6226], ["Ba", 0.5008, 0.6891, 0.8343], ["O", 0.5921, 0.0718, 0.7846], ["O", 0.1743, 0.8425, 0.9641], ["O", 0.8497, 0.192, 0.6236], ["Ga", 0.9291, 0.4903, 0.7859], ["O", 0.0976, 0.2248, 0.8673], ["O", 0.5471, 0.8266, 0.7561], ["O", 0.7574, 0.2552, 0.6822], ["O", 0.2877, 0.6853, 0.7306], ["Ga", 0.6686, 0.5011, 0.6467], ["Ga", 0.8485, 0.3537, 0.6468], ["Ga", 0.1472, 0.7295, 0.7156], ["O", 0.8092, 0.1407, 0.9617], ["O", 0.7036, 0.4911, 0.7105], ["Ga", 0.9792, 0.8958, 0.9308], ["O", 0.18, 0.7597, 0.674], ["Ga", 0.0358, 0.3471, 0.88], ["O", 0.8586, 0.0233, 0.6724], ["O", 0.4744, 0.9793, 0.6242], ["O", 0.5564, 0.4616, 0.7588], ["Ga", 0.3181, 0.909, 0.648], ["O", 0.0081, 0.5197, 0.9634], ["O", 0.0149, 0.0054, 0.9648], ["O", 0.396, 0.3013, 0.8766], ["O", 0.5332, 0.9451, 0.6959], ["O", 0.7892, 0.0826, 0.7282], ["O", 0.8324, 0.6772, 0.9654], ["Ga", 0.4783, 0.779, 0.7177], ["Ga", 0.1077, 0.7917, 0.7796], ["Ga", 0.3429, 0.7122, 0.7701], ["O", 0.9577, 0.6638, 0.8025], ["Ga", 0.004, 0.7056, 0.6519], ["O", 0.3695, 0.0673, 0.6724], ["Ga", 0.341, 0.959, 0.9391], ["O", 0.4436, 0.6229, 0.8885], ["O", 0.2988, 0.8305, 0.7918], ["Ga", 0.0065, 0.1765, 0.6436], ["Ga", 0.7704, 0.9858, 0.8808], ["O", 0.2797, 0.9374, 0.7279], ["O", 0.9812, 0.0076, 0.6226], ["O", 0.8756, 0.0537, 0.7769], ["O", 0.661, 0.8174, 0.9653], ["Ba", 0.6739, 0.246, 0.9168], ["Ga", 0.7338, 0.0763, 0.6904], ["O", 0.1696, 0.9822, 0.8615], ["Ga", 0.2092, 0.1986, 0.9466], ["O", 0.6757, 0.8478, 0.6221], ["Ga", 0.4223, 0.7797, 0.8981], ["O", 0.0254, 0.7259, 0.7442], ["O", 0.1652, 0.3322, 0.621], ["Ga", 0.6651, 0.5267, 0.9499], ["O", 0.4406, 0.1055, 0.8369], ["O", 0.3106, 0.6293, 0.9638], ["O", 0.9941, 0.4532, 0.8543], ["O", 0.3311, 0.2223, 0.7223], ["O", 0.4972, 0.4365, 0.8231], ["O", 0.4984, 0.5004, 0.9665], ["Ga", 0.1914, 0.417, 0.7706], ["O", 0.8432, 0.6854, 0.622], ["Ga", 0.8161, 0.4086, 0.7117], ["Ga", 0.2058, 0.1497, 0.8821], ["Ga", 0.9728, 0.1381, 0.743], ["O", 0.4065, 0.0603, 0.9051], ["O", 0.5802, 0.2094, 0.7289], ["O", 0.182, 0.9909, 0.7823]]}, "structure_after_r2scan": {"lattice_angstrom": [[9.228, 5.328, 0.0], [-9.228, 5.328, 0.0], [0.0, 0.0, 46.657]], "sites_fractional": [["Si", 0.004, 0.5023, 0.5865], ["Si", 0.1642, 0.8339, 0.5868], ["Si", 0.9973, 0.0031, 0.5871], ["Si", 0.1689, 0.3339, 0.5855], ["Si", 0.3343, 0.6677, 0.5878], ["Si", 0.3335, 0.1675, 0.5877], ["Si", 0.5036, 0.4993, 0.5883], ["Si", 0.6672, 0.8361, 0.5878], ["Si", 0.4947, 0.9956, 0.5893], ["Si", 0.6676, 0.3346, 0.5882], ["Si", 0.8348, 0.6706, 0.5861], ["Si", 0.8343, 0.1699, 0.5878], ["C", 0.1678, 0.669, 0.5737], ["C", 0.3319, 0.9997, 0.5744], ["C", 0.1666, 0.1665, 0.5738], ["C", 0.3365, 0.5014, 0.5744], ["C", 0.4997, 0.8336, 0.5745], ["C", 0.5015, 0.3327, 0.5741], ["C", 0.6672, 0.6682, 0.574], ["C", 0.8327, 0.0035, 0.5736], ["C", 0.6646, 0.1656, 0.5759], ["C", 0.8352, 0.5016, 0.5744], ["C", 0.0001, 0.8369, 0.5739], ["C", 0.001, 0.3347, 0.5734], ["Si", 0.167, 0.6671, 0.5333], ["Si", 0.3332, 0.9998, 0.5337], ["Si", 0.1665, 0.1663, 0.5333], ["Si", 0.3345, 0.5006, 0.5336], ["Si", 0.4998, 0.8333, 0.5339], ["Si", 0.5004, 0.333, 0.5337], ["Si", 0.6663, 0.6667, 0.5336], ["Si", 0.833, 0.0009, 0.5334], ["Si", 0.6658, 0.1659, 0.5342], ["Si", 0.8334, 0.5001, 0.5335], ["Si", 0.0, 0.8343, 0.5333], ["Si", 0.9999, 0.3333, 0.5331], ["C", 0.1667, 0.5, 0.52], ["C", 0.3333, 0.8333, 0.52], ["C", 0.1667, 1.0, 0.52], ["C", 0.3333, 0.3333, 0.52], ["C", 0.5, 0.6667, 0.52], ["C", 0.5, 0.1667, 0.52], ["C", 0.6667, 0.5, 0.52], ["C", 0.8333, 0.8333, 0.52], ["C", 0.6667, 1.0, 0.52], ["C", 0.8333, 0.3333, 0.52], ["C", 0.0, 0.6667, 0.52], ["C", 0.0, 0.1667, 0.52], ["Si", 0.1667, 0.5, 0.4794], ["Si", 0.3333, 0.8333, 0.4794], ["Si", 0.1667, 1.0, 0.4794], ["Si", 0.3333, 0.3333, 0.4794], ["Si", 0.5, 0.6667, 0.4794], ["Si", 0.5, 0.1667, 0.4794], ["Si", 0.6667, 0.5, 0.4794], ["Si", 0.8333, 0.8333, 0.4794], ["Si", 0.6667, 1.0, 0.4794], ["Si", 0.8333, 0.3333, 0.4794], ["Si", 0.0, 0.6667, 0.4794], ["Si", 0.0, 0.1667, 0.4794], ["C", 0.1667, 0.6667, 0.4659], ["C", 0.3333, 0.0, 0.4659], ["C", 0.1667, 0.1667, 0.4659], ["C", 0.3333, 0.5, 0.4659], ["C", 0.5, 0.8333, 0.4659], ["C", 0.5, 0.3333, 0.4659], ["C", 0.6667, 0.6667, 0.4659], ["C", 0.8333, 0.0, 0.4659], ["C", 0.6667, 0.1667, 0.4659], ["C", 0.8333, 0.5, 0.4659], ["C", 0.0, 0.8333, 0.4659], ["C", 0.0, 0.3333, 0.4659], ["Si", 0.1667, 0.6667, 0.4255], ["Si", 0.3333, 0.0, 0.4255], ["Si", 0.1667, 0.1667, 0.4255], ["Si", 0.3333, 0.5, 0.4255], ["Si", 0.5, 0.8333, 0.4255], ["Si", 0.5, 0.3333, 0.4255], ["Si", 0.6667, 0.6667, 0.4255], ["Si", 0.8333, 0.0, 0.4255], ["Si", 0.6667, 0.1667, 0.4255], ["Si", 0.8333, 0.5, 0.4255], ["Si", 0.0, 0.8333, 0.4255], ["Si", 0.0, 0.3333, 0.4255], ["C", 1.0, 0.5, 0.4121], ["C", 0.1667, 0.8333, 0.4121], ["C", 0.0, 0.0, 0.4121], ["C", 0.1667, 0.3333, 0.4121], ["C", 0.3333, 0.6667, 0.4121], ["C", 0.3333, 0.1667, 0.4121], ["C", 0.5, 0.5, 0.4121], ["C", 0.6667, 0.8333, 0.4121], ["C", 0.5, 1.0, 0.4121], ["C", 0.6667, 0.3333, 0.4121], ["C", 0.8333, 0.6667, 0.4121], ["C", 0.8333, 0.1667, 0.4121], ["Si", 1.0, 0.5, 0.3715], ["Si", 0.1667, 0.8333, 0.3715], ["Si", 0.0, 0.0, 0.3715], ["Si", 0.1667, 0.3333, 0.3715], ["Si", 0.3333, 0.6667, 0.3715], ["Si", 0.3333, 0.1667, 0.3715], ["Si", 0.5, 0.5, 0.3715], ["Si", 0.6667, 0.8333, 0.3715], ["Si", 0.5, 1.0, 0.3715], ["Si", 0.6667, 0.3333, 0.3715], ["Si", 0.8333, 0.6667, 0.3715], ["Si", 0.8333, 0.1667, 0.3715], ["C", 0.1667, 0.6667, 0.358], ["C", 0.3333, 0.0, 0.358], ["C", 0.1667, 0.1667, 0.358], ["C", 0.3333, 0.5, 0.358], ["C", 0.5, 0.8333, 0.358], ["C", 0.5, 0.3333, 0.358], ["C", 0.6667, 0.6667, 0.358], ["C", 0.8333, 0.0, 0.358], ["C", 0.6667, 0.1667, 0.358], ["C", 0.8333, 0.5, 0.358], ["C", 0.0, 0.8333, 0.358], ["C", 0.0, 0.3333, 0.358], ["H", 0.1667, 0.6667, 0.335], ["H", 0.3333, 0.0, 0.335], ["H", 0.1667, 0.1667, 0.335], ["H", 0.3333, 0.5, 0.335], ["H", 0.5, 0.8333, 0.335], ["H", 0.5, 0.3333, 0.335], ["H", 0.6667, 0.6667, 0.335], ["H", 0.8333, 0.0, 0.335], ["H", 0.6667, 0.1667, 0.335], ["H", 0.8333, 0.5, 0.335], ["H", 0.0, 0.8333, 0.335], ["H", 0.0, 0.3333, 0.335], ["Si", 0.9996, 0.5037, 0.9988], ["Si", 0.1695, 0.8344, 0.0003], ["Si", 0.0008, 0.9976, 0.0003], ["Si", 0.1621, 0.3278, 0.0023], ["Si", 0.3291, 0.6584, 0.9988], ["Si", 0.3366, 0.1646, 0.0009], ["Si", 0.4972, 0.4978, 0.0011], ["Si", 0.6635, 0.8273, 0.0001], ["Si", 0.4989, 0.9987, 0.9986], ["Si", 0.6674, 0.3367, 0.9998], ["Si", 0.8339, 0.6695, 0.0007], ["Si", 0.8286, 0.1606, 0.9974], ["C", 0.1672, 0.6666, 0.013], ["C", 0.3346, 0.9985, 0.0137], ["C", 0.1669, 0.1635, 0.0139], ["C", 0.3298, 0.4957, 0.014], ["C", 0.4966, 0.8298, 0.0121], ["C", 0.4997, 0.332, 0.014], ["C", 0.6653, 0.6645, 0.0143], ["C", 0.8327, 0.9977, 0.0126], ["C", 0.6662, 0.1663, 0.0119], ["C", 0.8342, 0.5018, 0.0134], ["C", 0.002, 0.8332, 0.0134], ["C", 0.9948, 0.3315, 0.0119], ["Si", 0.1669, 0.6667, 0.0536], ["Si", 0.3339, 0.9995, 0.054], ["Si", 0.1668, 0.1659, 0.0543], ["Si", 0.333, 0.4996, 0.0542], ["Si", 0.4988, 0.8325, 0.0532], ["Si", 0.5, 0.333, 0.0541], ["Si", 0.6664, 0.6662, 0.0542], ["Si", 0.8332, 0.9998, 0.0534], ["Si", 0.6667, 0.1666, 0.0531], ["Si", 0.8336, 0.5003, 0.0538], ["Si", 0.0002, 0.8331, 0.054], ["Si", 0.9979, 0.3329, 0.0533], ["C", 0.1667, 0.5, 0.0673], ["C", 0.3333, 0.8333, 0.0673], ["C", 0.1667, 1.0, 0.0673], ["C", 0.3333, 0.3333, 0.0673], ["C", 0.5, 0.6667, 0.0673], ["C", 0.5, 0.1667, 0.0673], ["C", 0.6667, 0.5, 0.0673], ["C", 0.8333, 0.8333, 0.0673], ["C", 0.6667, 1.0, 0.0673], ["C", 0.8333, 0.3333, 0.0673], ["C", 0.0, 0.6667, 0.0673], ["C", 0.0, 0.1667, 0.0673], ["Si", 0.1667, 0.5, 0.1079], ["Si", 0.3333, 0.8333, 0.1079], ["Si", 0.1667, 1.0, 0.1079], ["Si", 0.3333, 0.3333, 0.1079], ["Si", 0.5, 0.6667, 0.1079], ["Si", 0.5, 0.1667, 0.1079], ["Si", 0.6667, 0.5, 0.1079], ["Si", 0.8333, 0.8333, 0.1079], ["Si", 0.6667, 1.0, 0.1079], ["Si", 0.8333, 0.3333, 0.1079], ["Si", 0.0, 0.6667, 0.1079], ["Si", 0.0, 0.1667, 0.1079], ["C", 0.1667, 0.6667, 0.1214], ["C", 0.3333, 0.0, 0.1214], ["C", 0.1667, 0.1667, 0.1214], ["C", 0.3333, 0.5, 0.1214], ["C", 0.5, 0.8333, 0.1214], ["C", 0.5, 0.3333, 0.1214], ["C", 0.6667, 0.6667, 0.1214], ["C", 0.8333, 0.0, 0.1214], ["C", 0.6667, 0.1667, 0.1214], ["C", 0.8333, 0.5, 0.1214], ["C", 0.0, 0.8333, 0.1214], ["C", 0.0, 0.3333, 0.1214], ["Si", 0.1667, 0.6667, 0.1619], ["Si", 0.3333, 0.0, 0.1619], ["Si", 0.1667, 0.1667, 0.1619], ["Si", 0.3333, 0.5, 0.1619], ["Si", 0.5, 0.8333, 0.1619], ["Si", 0.5, 0.3333, 0.1619], ["Si", 0.6667, 0.6667, 0.1619], ["Si", 0.8333, 0.0, 0.1619], ["Si", 0.6667, 0.1667, 0.1619], ["Si", 0.8333, 0.5, 0.1619], ["Si", 0.0, 0.8333, 0.1619], ["Si", 0.0, 0.3333, 0.1619], ["C", 1.0, 0.5, 0.1753], ["C", 0.1667, 0.8333, 0.1753], ["C", 0.0, 0.0, 0.1753], ["C", 0.1667, 0.3333, 0.1753], ["C", 0.3333, 0.6667, 0.1753], ["C", 0.3333, 0.1667, 0.1753], ["C", 0.5, 0.5, 0.1753], ["C", 0.6667, 0.8333, 0.1753], ["C", 0.5, 1.0, 0.1753], ["C", 0.6667, 0.3333, 0.1753], ["C", 0.8333, 0.6667, 0.1753], ["C", 0.8333, 0.1667, 0.1753], ["Si", 1.0, 0.5, 0.2159], ["Si", 0.1667, 0.8333, 0.2159], ["Si", 0.0, 0.0, 0.2159], ["Si", 0.1667, 0.3333, 0.2159], ["Si", 0.3333, 0.6667, 0.2159], ["Si", 0.3333, 0.1667, 0.2159], ["Si", 0.5, 0.5, 0.2159], ["Si", 0.6667, 0.8333, 0.2159], ["Si", 0.5, 1.0, 0.2159], ["Si", 0.6667, 0.3333, 0.2159], ["Si", 0.8333, 0.6667, 0.2159], ["Si", 0.8333, 0.1667, 0.2159], ["C", 0.1667, 0.6667, 0.2294], ["C", 0.3333, 0.0, 0.2294], ["C", 0.1667, 0.1667, 0.2294], ["C", 0.3333, 0.5, 0.2294], ["C", 0.5, 0.8333, 0.2294], ["C", 0.5, 0.3333, 0.2294], ["C", 0.6667, 0.6667, 0.2294], ["C", 0.8333, 0.0, 0.2294], ["C", 0.6667, 0.1667, 0.2294], ["C", 0.8333, 0.5, 0.2294], ["C", 0.0, 0.8333, 0.2294], ["C", 0.0, 0.3333, 0.2294], ["H", 0.1667, 0.6667, 0.2523], ["H", 0.3333, 0.0, 0.2523], ["H", 0.1667, 0.1667, 0.2523], ["H", 0.3333, 0.5, 0.2523], ["H", 0.5, 0.8333, 0.2523], ["H", 0.5, 0.3333, 0.2523], ["H", 0.6667, 0.6667, 0.2523], ["H", 0.8333, 0.0, 0.2523], ["H", 0.6667, 0.1667, 0.2523], ["H", 0.8333, 0.5, 0.2523], ["H", 0.0, 0.8333, 0.2523], ["H", 0.0, 0.3333, 0.2523], ["O", 0.0157, 0.502, 0.6225], ["O", 0.1497, 0.1709, 0.6694], ["O", 0.8464, 0.1866, 0.8765], ["O", 0.9588, 0.8371, 0.6694], ["O", 0.6394, 0.4938, 0.9128], ["Ga", 0.025, 0.006, 0.6886], ["O", 0.5377, 0.6469, 0.7138], ["O", 0.6711, 0.6637, 0.6642], ["O", 0.8547, 0.525, 0.6631], ["O", 0.6189, 0.9395, 0.9083], ["O", 0.4966, 0.0033, 0.9633], ["Ba", 0.9988, 0.6741, 0.8623], ["O", 0.3285, 0.1606, 0.6221], ["O", 0.7639, 0.8861, 0.85], ["Ga", 0.1279, 0.4279, 0.7], ["O", 0.7222, 0.3732, 0.861], ["Ga", 0.3349, 0.214, 0.6586], ["Ga", 0.2301, 0.0669, 0.7487], ["Ga", 0.3671, 0.9817, 0.8693], ["O", 0.1585, 0.0485, 0.9182], ["Ga", 0.8078, 0.8374, 0.6453], ["O", 0.0285, 0.3474, 0.6649], ["O", 0.3924, 0.8262, 0.8634], ["O", 0.2173, 0.2736, 0.786], ["O", 0.3885, 0.5732, 0.7807], ["O", 0.1512, 0.3083, 0.9669], ["O", 0.8499, 0.3073, 0.8079], ["O", 0.153, 0.828, 0.6228], ["Ga", 0.4606, 0.4556, 0.902], ["Ga", 0.1879, 0.4977, 0.6411], ["O", 0.1294, 0.5364, 0.7773], ["O", 0.0993, 0.4591, 0.9147], ["Ga", 0.2268, 0.4672, 0.9417], ["Ga", 0.4336, 0.041, 0.7062], ["O", 0.8598, 0.946, 0.9155], ["Ga", 0.6197, 0.2669, 0.7621], ["Ga", 0.4868, 0.564, 0.678], ["O", 0.6714, 0.3607, 0.9651], ["O", 0.1094, 0.3277, 0.7341], ["Ba", 0.0199, 0.0632, 0.8216], ["O", 0.0266, 0.5212, 0.7074], ["O", 0.5157, 0.4893, 0.6229], ["O", 0.4757, 0.3794, 0.6768], ["Ga", 0.8455, 0.3154, 0.8461], ["Ga", 0.415, 0.3412, 0.7879], ["O", 0.2838, 0.7816, 0.9201], ["O", 0.8162, 0.3809, 0.7528], ["O", 0.3981, 0.157, 0.7789], ["O", 0.2947, 0.5255, 0.6762], ["Ga", 0.7347, 0.9661, 0.9418], ["Ga", 0.5104, 0.3529, 0.7183], ["Ga", 0.7024, 0.0273, 0.7645], ["Ga", 0.102, 0.6707, 0.9391], ["Ga", 0.5392, 0.3075, 0.8476], ["O", 0.2917, 0.3529, 0.9226], ["Ga", 0.4254, 0.0303, 0.8009], ["O", 0.3352, 0.1528, 0.9654], ["O", 0.995, 0.7301, 0.9167], ["O", 0.6863, 0.3501, 0.6241], ["Ba", 0.766, 0.6922, 0.7467], ["O", 0.0289, 0.0092, 0.7273], ["O", 0.3221, 0.661, 0.6228], ["Ba", 0.5101, 0.673, 0.8359], ["O", 0.6042, 0.1048, 0.7818], ["O", 0.1777, 0.842, 0.9642], ["O", 0.851, 0.1919, 0.6237], ["Ga", 0.9354, 0.4683, 0.7853], ["O", 0.1144, 0.2158, 0.8696], ["O", 0.5498, 0.8434, 0.7581], ["O", 0.7621, 0.259, 0.6818], ["O", 0.2967, 0.692, 0.7305], ["Ga", 0.6816, 0.5139, 0.644], ["Ga", 0.8505, 0.3545, 0.6463], ["Ga", 0.1506, 0.7283, 0.7156], ["O", 0.8135, 0.1408, 0.9618], ["O", 0.7037, 0.4929, 0.7117], ["Ga", 0.9798, 0.8812, 0.932], ["O", 0.1832, 0.7613, 0.6739], ["Ga", 0.059, 0.3408, 0.8832], ["O", 0.8582, 0.0221, 0.6722], ["O", 0.4767, 0.9803, 0.6241], ["O", 0.5649, 0.4146, 0.7611], ["Ga", 0.3182, 0.9081, 0.6469], ["O", 0.005, 0.5182, 0.9637], ["O", 0.0187, 0.0051, 0.9647], ["O", 0.4125, 0.2995, 0.8762], ["O", 0.5371, 0.9421, 0.6962], ["O", 0.7945, 0.0928, 0.728], ["O", 0.8334, 0.6809, 0.9653], ["Ga", 0.4898, 0.7826, 0.7201], ["Ga", 0.0954, 0.7832, 0.7794], ["Ga", 0.3371, 0.71, 0.7708], ["O", 0.9561, 0.6393, 0.8019], ["Ga", 0.0079, 0.7072, 0.652], ["O", 0.3653, 0.064, 0.6718], ["Ga", 0.3453, 0.9684, 0.9393], ["O", 0.4471, 0.6156, 0.8906], ["O", 0.2972, 0.8362, 0.7917], ["Ga", 0.0078, 0.1762, 0.6434], ["Ga", 0.7787, 0.9835, 0.882], ["O", 0.2742, 0.9363, 0.7283], ["O", 0.9816, 0.0073, 0.6225], ["O", 0.8772, 0.0541, 0.7766], ["O", 0.66, 0.8159, 0.9654], ["Ba", 0.695, 0.2546, 0.9181], ["Ga", 0.737, 0.0801, 0.6904], ["O", 0.1937, 0.9796, 0.861], ["Ga", 0.2004, 0.1829, 0.9471], ["O", 0.6749, 0.8454, 0.6222], ["Ga", 0.4311, 0.7766, 0.8995], ["O", 0.0217, 0.7124, 0.7435], ["O", 0.1669, 0.3321, 0.6211], ["Ga", 0.6674, 0.5251, 0.9507], ["O", 0.4715, 0.1079, 0.8376], ["O", 0.3099, 0.6302, 0.9639], ["O", 0.0318, 0.454, 0.857], ["O", 0.3179, 0.2296, 0.7259], ["O", 0.5101, 0.4178, 0.8215], ["O", 0.4989, 0.5005, 0.9663], ["Ga", 0.2062, 0.4208, 0.7694], ["O", 0.8419, 0.6815, 0.6219], ["Ga", 0.8249, 0.4195, 0.7101], ["Ga", 0.2241, 0.1403, 0.8831], ["Ga", 0.9756, 0.1344, 0.7429], ["O", 0.425, 0.0685, 0.9052], ["O", 0.5663, 0.2052, 0.724], ["O", 0.116, 0.9627, 0.7802]]}, "definitions": "The barrier for holes is the channel's valence edge less the insulator's, and that for electrons is the insulator's conduction edge less the channel's. By our own rule, the glass's valence edge passes over one filled level for every 20 anions, which in oxides usually puts it 0.2 to 0.7 eV under the highest, and with nitrogen can put it further. Its conduction edge passes over up to as many empty levels that are spread over fewer than ten atoms.", "run_times": ["r²SCAN and HSE06 on the channel's crystal (8 atoms): 8 s on 16 vCPUs (Intel Xeon).", "melt, quench and vibrations of the glass with PET-MAD, 6 runs (120 atoms): 2,354 to 5,674 s each on 4 vCPUs (AMD EPYC).", "r²SCAN relaxation of the glass in the DFT code, 6 runs (120 atoms): 189 to 920 s each on 16 vCPUs (AMD EPYC, Intel Xeon).", "levels of the glass in the DFT code, once with HSE06 and twice with dielectric-dependent PBE0, 6 runs (120 atoms): 683 to 1,660 s each on 16 vCPUs (Intel Xeon).", "melt and quench of the insulator on the channel with PET-MAD, 10 runs (295 atoms): 1,328 to 2,209 s each on 16 vCPUs (AMD EPYC).", "r²SCAN relaxation of the stack in the DFT code, 10 runs (391 atoms): 235 to 447 s each on 16 vCPUs (Intel Xeon)."]}